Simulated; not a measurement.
{"formula": "Cs3IO5", "space_group": "Cmcm", "property": "doping limits", "method": {"name": "r²SCAN supercells of the charged native defects, at one k-point, corrected for their size, and set against HSE06's band edges", "program": "VASP 6.6.1, with our DFT code for the band edges and the permittivity, and pydefect 0.10.1 for the correction", "known_error": "Where two crystals' limits differed by 0.75 eV or more, the one with the lower value had reached the higher measured carrier density in 26 of 26 p-type pairs, mostly against three oxides, and 36 of 47 n-type ones, and in wide gaps the limits can be too hopeful by 0.7 eV or more."}, "notes": ["The limits are from vacancies of Cs, I and O; the vacancy of a whole IO₅ ion; interstitial Cs, I and O; the antisites O on Cs, O on I, Cs on O, I on O and I on Cs. Net charges are in brackets, with any spin. With its electrons paired, each is taken at its usual charges, or, if it has none, at growing charges of both signs, up to one that is too great for it, and beyond 4 only as far as its ions' full charges lead. Unpaired electrons are tried where one of those states has a level for them. A listed state needn't be the defect's stable one anywhere in the gap, and at a high charge may include carriers that the host traps beside it. No molecular ion was calculated as an interstitial. The supercell has 54 atoms, and its images lie 9.7 Å apart. There, at one mean-value k-point, away from Γ, VASP relaxed 85 defect structures with PBEsol, and then, with r²SCAN, each defect's best at each charge that it held. A relaxation stops, often at its first step in the second functional, once it is predicted to gain under 4 meV more in the first or 8 meV in the second, and that gain is counted. One that runs out of steps may have up to 50 meV left. The size correction (after Kumagai and Oba) uses a static permittivity of 7.9 to 9.3 by axis.", "A limit is the Fermi level at which the first of these native defects costs nothing, and says nothing of whether a dopant dissolves or is shallow. The growth may be as rich in I as the element is at 0 K, and isn't limited by the hot gas.", "The remaining notes are on the crystal's structure and ground state.", "The gap in r²SCAN is typically 20 to 30% too narrow, by our tests."], "structure": {"cell": {"a": 9.696, "b": 8.817, "c": 9.321}, "sites": [["Cs", "4c", 0, 0.2008, 0.25], ["Cs", "8e", 0.2711, 0, 0], ["I", "4c", 0, 0.7415, 0.25], ["O", "4c", 0, 0.5339, 0.25], ["O", "8f", 0, 0.1685, 0.5722], ["O", "8g", 0.1921, 0.7481, 0.25]], "relaxed_in": "r²SCAN", "starting_structure": "a calculated one from the Materials Cloud three-dimensional crystals database, as copied in the data set Massive Atomic Diversity"}, "values": {"host_band_gap_eV": 3.98, "p_type_limit_above_valence_band_eV": null, "n_type_limit_below_conduction_band_eV": null, "growth_for_these_limits": "the one that needs the least gas", "are_only_lower_bounds": true}, "ground_state": {"method": "r²SCAN", "program": "our DFT code", "energy_above_hull_meV_per_atom": 0, "magnetic_order": "none"}, "notes_on_the_results": {"notes": ["Aligned by the mean electrostatic potential, HSE06's valence-band top lies 0.86 eV below r²SCAN's, and its conduction-band bottom 0.34 eV above r²SCAN's, whose gap is 2.77 eV with the supercell's settings. These values leave out spin–orbit coupling, which hardly changes the ground state's gap. HSE06 can make a gap this wide too narrow, and both limits too hopeful. In our tests the limits were up to 0.7 eV too hopeful in main-group oxides and nitrides, and the gaps fell shortest in salts, while those of titanates and a tantalate were about right. The chemical potentials are bounded by the crystal's competing phases, calculated in our DFT code with r²SCAN at 0 K, and by O₂ at 1000 K and 1 bar, with free energies from CODATA and the NIST-JANAF tables. Any lower form of its own formula is ignored.", "p-type limit: not settled, since a calculation gave no energy for the O vacancy (2+), which might pin first. The structures that did settle put it at 1.69 eV or more, counted from the valence-band top into the gap. With the Fermi level at that value, the IO₅ vacancy (3+) costs nothing. This is with chemical potentials, counted from the elements at 0 K, of −1.61 eV for Cs, −1.95 eV for I and −0.89 eV for O, in equilibrium with solid Cs₅IO₆ (structure by analogy) and solid CsI from the Materials Project. By these energies the crystal can't form from O₂ at 1000 K and 1 bar (−1.10 eV for O), so the growth that needs the least of that gas is taken, whether or not it is the best. For p-type doping it is usually the worst. The limit depends on how stable solid Cs₅IO₆ really is, for which only a predicted structure was used.", "In that growth, with the Fermi level at the valence-band top, the formation energies, in the order in which the donors would pin it, are −5.06 eV for the IO₅ vacancy (3+), 0.24 eV for interstitial Cs (+), 1.85 eV for O on I (+, spin 1) and 2.01 eV for I on O (+). For a lower form of interstitial Cs (+), interstitial I (7+), Cs on O (+) and I on Cs (6+) there is only a rough estimate from PBEsol, by which each would pin the Fermi level later. Around the IO₅ vacancy (3+), its 9 nearest Cs (at first 3.84 to 4.21 Å away) move about 0.2 Å outwards, counted from where the ion's middle was.", "n-type limit: not settled, since a calculation gave no energy for the I vacancy (7−), which might pin first. The structures that did settle put it at 1.06 eV or more, counted from the conduction-band bottom into the gap. With the Fermi level at that value, interstitial O (2−) costs nothing. This is in the same growth. The limit depends on how stable solid Cs₅IO₆ really is, for which only a predicted structure was used.", "In that growth, with the Fermi level at the conduction-band bottom, the formation energies, in the order in which the acceptors would pin it, are −2.13 eV for interstitial O (2−), −1.03 eV for the Cs vacancy (2−, spin 1/2), −0.50 eV for the Cs vacancy (−), −0.42 eV for interstitial O (−, spin 1/2), 1.49 eV for O on Cs (−), 3.38 eV for O on I (2−, spin 1/2), 2.07 eV for I on O (−) and 3.36 eV for O on I (−, spin 1). Where a defect costs more at a greater charge, by these energies it never takes that charge with the Fermi level in the gap. For O on Cs (2−), O on I (3−) and Cs on O (−) there is only a rough estimate from PBEsol, by which each would pin the Fermi level later. Interstitial O (2−) has 1 I at 1.88 Å and 1 Cs at 2.62 Å, and 2 O atoms have moved 0.9 Å away from it.", "O on Cs (+), O on I (3+), I on O (3+) and I on O (2+) are left out, since each doesn't hold that charge here, and takes electrons from the valence band or from distant atoms. Cs on O (3−) and I on O (3−) are left out, since each doesn't hold that charge here, and gives electrons to the conduction band or to distant atoms. O on I (2+), Cs on O (3+), O on Cs (3−), O on I (5−) and O on I (7−) are left out, since each gave no energy, so a limit may in truth lie deeper in the gap. Whether a defect holds a charge was tested only in PBEsol or r²SCAN, so a state that is left out might be held with the Fermi level between r²SCAN's band edge and HSE06's. One of the runs for each of O on Cs (+), O on I (+, spin 1), O on Cs (−), O on I (3−), Cs on O (3−) and I on O (3−) gave no usable energy, so a cheaper form may have been missed."]}, "run_times": {"this_property": ["Our DFT code, r²SCAN single point (18 atoms, 32 k-points): 17 s on 4 vCPUs (AMD EPYC).", "Our DFT code, HSE06 single point (18 atoms, 32 k-points): 71 s on 16 vCPUs (AMD EPYC).", "Our DFT code, r²SCAN single point with band energies (18 atoms, 64 k-points, bands at 4 k-points): 28 s on 4 vCPUs (AMD EPYC).", "Our DFT code, r²SCAN DFPT Γ-point phonons, permittivity and Born charges with their ground state (18 atoms, 36 k-points, further k-points of its own for the field's response): 55 s on 16 vCPUs (Intel Xeon).", "pydefect, finite-size charge corrections, 75 runs: 2 to 3 s each on 4 vCPUs, summing to 2.6 min.", "Our DFT code, r²SCAN DFPT permittivity and Born charges with their ground state (18 atoms, 36 k-points, further k-points of its own for the field's response): 20 s on 16 vCPUs (AMD EPYC).", "Our DFT code, RPA@r²SCAN dielectric matrix at one q-point with its ground state (18 atoms, 2 k-points, 1,662 empty bands, 150 eV screening cutoff): 52 s on 16 vCPUs (AMD EPYC).", "Our DFT code, DD-RSH-CAM single point (18 atoms, 32 k-points): 93 s on 16 vCPUs (AMD EPYC).", "Its runs, timed or not, include those on the perfect crystal, and any on an element, but not those behind its hull of competing phases."]}}